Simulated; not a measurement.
{"formula": "Os2Si3", "space_group": "Pbcn", "property": "relaxed structure and ground state", "method": {"name": "OFR2", "program": "VASP 6.6.1", "in_general": "The crystal is relaxed with density functional theory in VASP, a plane-wave PAW code, using OFR2, a meta-GGA functional that takes the density's Laplacian in place of the orbitals' kinetic energy, with spin. DFT starts from a learned potential's guess (PET-MAD or PET-OMat) where that lies near the starting structure, and from the starting structure too where the guess goes far. A few collinear magnetic orders are tried wherever a moment survives, and the relaxation keeps the starting symmetry unless such an order lowers it. All this is at 0 K, for perfectly ordered crystals, without zero-point energy, spin–orbit coupling, a Hubbard U or long-range dispersion forces. VASP gives the energies, forces and stresses, and our own optimiser moves the atoms and the cell, with the stress corrected for the finite cutoff. In our tests 14 of 17 magnets with up to four atoms gave a result, for 4 to 38 core-hours each, and most larger ones hadn't after three hours on 16 CPUs. Its stress missed its energy's slope by enough to move the volumes of elemental H, Mn and Fe by 4 to 5%, and its forces on Zr were noisy by up to 0.08 eV/Å. Two elements that it doesn't take here converged in it to energies that seem too low by over 0.1 eV per atom, and a compound could do the same.", "caveats": ["In our tests this functional took one or more elements, which it isn't run on, to energies that seem too low by over 0.1 eV per atom. A compound could do the same."]}, "structure": {"cell": {"a": 11.174, "b": 8.958, "c": 5.587}, "sites": [["Os", "4c", 0, 0.0369, 0.25], ["Os", "4c", 0, 0.5768, 0.25], ["Os", "8d", 0.2448, 0.187, 0.2374], ["Si", "8d", 0.0743, 0.2052, 0.9438], ["Si", "8d", 0.1315, 0.3953, 0.3971], ["Si", "8d", 0.1809, 0.0638, 0.5899]], "relaxed_in": "OFR2", "starting_structure": "a calculated one from the Materials Project", "before_relaxation": {"space_group": "Pbcn", "cell": {"a": 11.195, "b": 8.966, "c": 5.598}, "sites": [["Os", "4c", 0, 0.0371, 0.25], ["Os", "4c", 0, 0.577, 0.25], ["Os", "8d", 0.2448, 0.1872, 0.2374], ["Si", "8d", 0.0745, 0.2043, 0.9418], ["Si", "8d", 0.1312, 0.3951, 0.397], ["Si", "8d", 0.1809, 0.0633, 0.5894]]}}, "values": {"volume_Å3_per_atom": 13.98, "density_g_per_cm3": 11.04, "formation_energy_eV_per_atom": -0.407, "band_gap_eV": 0.83, "least_direct_gap_eV": 0.83, "magnetic_order": "none"}, "notes_on_the_results": {"notes": ["Relaxed Os₂Si₃: space group Pbcn, 40 atoms in the primitive cell, 13.98 Å³ per atom, 11.04 g/cm³", "Neighbours: Os1 has 8 Si at 2.39 to 2.78 Å and 4 Os (2 at 2.87 and 2 at 3.05 Å). Os2 has 6 Si (2 at 2.34, 2 at 2.38 and 2 at 2.47 Å) and 4 Os (2 at 3.02 and 2 at 3.11 Å). Os3 has 7 Si at 2.37 to 2.52 Å and 4 Os (2 at 3.01, 1 at 3.02 and 1 at 3.05 Å). Si1 has 5 Os at 2.38 to 2.56 Å and 3 Si (1 at 2.63, 1 at 2.73 and 1 at 2.81 Å). Si2 has 4 Os at 2.34 to 2.47 Å and 2 Si at 2.73 and 2.80 Å. Si3 has 5 Os at 2.37 to 2.78 Å and 4 Si at 2.63 to 2.81 Å.", "Formation energy: −0.407 eV per atom, from hcp Os (space group P6_3/mmc) and Si (space group Fd-3m).", "Magnetism: no moments survive from a start with parallel spins.", "Band gap (OFR2): 0.83 eV, direct, at Γ."]}, "run_times": {"this_calculation": ["The learned potential PET-MAD, first guess at the structure, which DFT may not use (40 atoms): 28 s on 4 vCPUs (AMD EPYC).", "VASP, OFR2 single point, 3 runs (40 atoms): from 4.0 min (8 k-points, spin-polarised, light settings) to 8.6 min (64 k-points) on 16 vCPUs (Intel Xeon), summing to 19 min.", "The learned potential PET-OMat, finite-difference Hessian to precondition DFT's relaxation (40 atoms): 9 s on 4 vCPUs (Intel Xeon).", "VASP, OFR2 relaxation (40 atoms, 24 k-points, 5 steps): 24 min on 16 vCPUs (Intel Xeon).", "VASP, OFR2 single point with band energies (40 atoms, 54 k-points, bands at 84 k-points): 26 min on 16 vCPUs (Intel Xeon).", "Together these used 18 vCPU-hours."]}}